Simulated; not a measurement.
{"material": "amorphous SiO₂/largely crystalline HfO₂ with an oxide layer of 75% Ga and 25% Pr", "family": "dipole layers between amorphous silica and largely crystalline hafnia", "design": {"dopant": "Ga", "codopant": "Pr", "share": 25}, "added_cations_1e14_per_cm2": {"Ga": 5.44, "Pr": 1.81}, "method": "Learned potentials made this structure. NEP89 quenched the two films, and PET-MAD relaxed them, and then, with every mass set to 25 u, melted the middle of the stack at 5000 K, held it at 3200 K for 4.5 ps, cooled it to 1400 K in 9 ps and then to 100 K, and relaxed it. r²SCAN in our DFT code at 500 eV (PAW, Γ point, dipole correction) then relaxed it for up to 12 steps, towards 0.12 eV/Å. Atoms tagged 0 stayed where the potentials put them, and those tagged 2 moved as one body. The undoped stacks' and crystalline oxides' values were calculated beforehand in our DFT code, with the same PAW files. A threshold shift is the vacuum step of a blank, which is the same stack with a layer of HfO₂, less this stack's. The learned potential is poor for open 4f shells, so it melted La in place of Pr, and only the DFT relaxation tells the two apart. There Pr is trivalent, with its 4f electrons held in the core, so their levels are left out of the gap.", "check_against_measurements": "This method missed its check: for six elements, differences between mean shifts were 0.32 V off, where 0.25 was allowed and predicting no change gives 0.44. That supports a large change's direction, and not its size. The other quantities are unchecked. No measured shift was compared for Ga. No measured shift was compared for Pr.", "limits": "There is no silicon channel, gate metal or fixed charge, and the layer was put at the interface by hand. The potentials have no explicit long-range electrostatics. PET-MAD's energies favour large dipoles more than r²SCAN's do, so it probably exaggerates differences between layers. The slab's free faces can set its gap. The melt's height is fixed by an assumed volume for each oxide, which the added thickness mostly repeats.", "note": "This is one small glass. Its step scatters from glass to glass by 0.6 to 1.2 V, depending on the layer, so only the mean of many is a prediction. A state's shares are as our DFT code divides it among the atoms, and another division would give other shares.", "caution": "Some of these results are doubtful; see the notes after them.", "zero_of_the_shifts": "The blank only adds HfO₂ to HfO₂, which should shift nothing, yet its vacuum step lies 0.26 ± 0.05 V from that of the stack with no layer, for an unknown cause. So the zero of these shifts is unsure by about that much, and those from the blank were mostly more negative than the measured ones. This layer's mean shift is negative from the blank and positive from the stack with no layer, so the calculation doesn't show which way it moves a threshold.", "threshold_shift_of_all_cells_V": {"mean": -0.034, "standard_error": 0.068, "cells": 127, "mean_from_the_stack_with_no_layer": 0.227}, "r2SCAN": {"vacuum_step_hafnia_less_silica_eV": -1.773, "slab_gap_eV": 3.776, "highest_filled_state_shares": {"Si": 0.01, "O": 0.94, "Hf": 0.03, "Ga": 0.0, "Pr": 0.03}, "lowest_empty_state_shares": {"Si": 0.0, "O": 0.41, "Hf": 0.58, "Ga": 0.01, "Pr": 0.0}, "threshold_shift_V": 0.245, "largest_force_left_eV_per_angstrom": 0.103, "dopants": {"Ga": {"effective_coordination_number": 3.8, "oxygen_bond_angstrom": 1.846, "share_of_its_oxygens_on_Si": 0.39, "share_of_its_oxygens_on_Hf": 0.44}, "Pr": {"effective_coordination_number": 5.41, "oxygen_bond_angstrom": 2.412, "share_of_its_oxygens_on_Si": 0.4, "share_of_its_oxygens_on_Hf": 0.6}}, "Si_O_Si_bridges": 43, "oxygens_on_one_Si": 10, "O_O_bonds": 0}, "structure_from_the_learned_potentials": {"cell_angstrom": [10.5, 10.5, 29.0], "elements": "Si O O O O O O O O O Si O Si O O Si Si Si O O O O Si O O O O O Si O O Si O O O Si Si O O O O O O O O Si O Si O O Si Si Si O Si Si Si Si O O Si O O Si O O O Si O O Si O O O Hf Hf Hf O O Hf Hf O O O O Hf O O O Hf O O Hf O O O Hf O O Hf Hf Hf O Hf O O O O Hf O Hf O O O Hf Hf O O O O Hf O Hf O Hf O O O O Hf O O O O O O O Hf O O O O Hf Hf O Ga Ga O O O O O O Ga O O Ga Pr O Ga O Ga Pr O", "tags": "10111111100010110000100100100100111111000100100010111111100011001100011121121111111122221112121212122121122122222111212221212212122211211121122211111111111111111111", "positions_angstrom": [[6.677, 4.288, 11.631], [1.604, 3.578, 8.688], [8.849, 1.599, 9.822], [0.642, 2.559, 10.791], [7.323, 5.712, 12.15], [8.068, 9.62, 9.794], [7.164, 0.62, 11.715], [4.12, 6.484, 10.865], [5.475, 9.451, 10.585], [5.848, 6.997, 9.051], [1.526, 3.075, 7.155], [8.261, 9.441, 5.424], [8.344, 1.699, 11.379], [1.726, 1.472, 7.09], [9.653, 6.911, 11.973], [8.778, 9.202, 15.277], [8.939, 3.014, 6.07], [4.393, 4.19, 7.097], [9.164, 0.213, 7.547], [5.529, 4.785, 6.039], [3.831, 0.993, 10.696], [5.599, 0.946, 6.252], [9.341, 0.075, 5.929], [10.073, 9.788, 14.428], [7.541, 5.536, 7.608], [2.897, 3.779, 6.492], [3.285, 2.538, 13.045], [0.413, 10.182, 5.668], [8.28, 0.438, 8.867], [3.192, 3.545, 15.688], [4.138, 5.215, 8.33], [7.196, 8.347, 6.056], [0.374, 5.243, 10.303], [7.407, 8.344, 11.907], [0.541, 10.452, 10.164], [0.521, 1.065, 11.347], [1.374, 9.222, 9.511], [5.96, 4.624, 10.204], [1.435, 9.415, 7.908], [3.192, 10.084, 6.019], [8.231, 4.339, 5.367], [9.641, 1.146, 12.212], [5.116, 2.912, 7.793], [6.744, 0.899, 8.582], [8.297, 6.762, 9.868], [7.1, 5.345, 6.049], [7.702, 2.66, 7.094], [7.386, 6.855, 8.552], [2.886, 9.178, 10.09], [7.171, 6.848, 5.368], [1.285, 3.904, 10.211], [4.929, 5.795, 9.67], [3.347, 1.08, 12.278], [7.916, 3.229, 11.548], [4.203, 10.103, 9.86], [8.102, 6.946, 11.473], [7.001, 9.648, 11.034], [1.708, 10.411, 6.651], [7.702, 8.119, 7.586], [9.097, 1.572, 5.278], [2.502, 3.984, 12.777], [1.572, 6.787, 12.198], [4.488, 10.1, 8.248], [6.295, 1.896, 7.391], [0.648, 7.831, 9.882], [1.742, 0.666, 12.339], [5.653, 8.899, 6.074], [4.717, 10.113, 6.639], [10.487, 3.394, 6.581], [2.581, 4.146, 11.143], [0.496, 6.693, 11.017], [7.45, 10.133, 15.16], [4.747, 5.934, 23.721], [1.525, 5.847, 19.985], [5.094, 3.887, 14.513], [6.186, 9.437, 22.195], [0.097, 2.373, 17.99], [6.326, 0.895, 17.891], [9.298, 9.325, 16.827], [7.46, 0.515, 19.566], [2.213, 7.758, 19.51], [9.202, 1.088, 18.741], [1.406, 6.168, 16.281], [6.412, 5.948, 20.136], [2.305, 5.936, 23.67], [0.936, 2.436, 22.19], [9.998, 9.436, 23.721], [5.071, 0.687, 21.904], [3.983, 4.378, 18.385], [5.2, 2.652, 18.453], [8.681, 9.243, 19.639], [10.32, 7.686, 21.907], [3.16, 5.312, 16.709], [5.072, 7.685, 21.908], [3.406, 7.097, 17.979], [10.321, 4.187, 21.905], [10.241, 9.63, 18.48], [2.305, 2.436, 23.663], [9.444, 5.361, 16.248], [8.852, 4.184, 23.298], [6.189, 2.436, 22.2], [7.698, 4.45, 19.501], [9.998, 5.935, 23.721], [7.274, 7.716, 19.541], [0.554, 7.72, 18.367], [5.071, 4.185, 21.907], [2.347, 0.684, 21.708], [6.609, 4.061, 17.945], [0.937, 5.937, 22.195], [2.306, 9.44, 23.668], [3.599, 4.183, 23.296], [7.556, 2.438, 23.677], [7.599, 4.181, 21.714], [6.245, 9.469, 20.112], [2.492, 3.976, 19.658], [10.465, 5.712, 17.821], [7.599, 0.691, 21.714], [1.217, 2.38, 19.942], [7.598, 7.686, 21.714], [4.746, 9.435, 23.719], [3.599, 0.684, 23.293], [8.576, 6.308, 18.754], [6.186, 5.934, 22.197], [6.903, 4.3, 14.943], [3.6, 7.684, 23.297], [7.556, 9.439, 23.668], [6.244, 7.895, 17.844], [2.349, 4.187, 21.709], [1.21, 9.512, 20.098], [8.851, 7.685, 23.297], [10.0, 2.434, 23.718], [10.32, 0.685, 21.903], [0.044, 2.034, 16.055], [1.394, 4.105, 17.903], [4.747, 2.433, 23.722], [6.631, 2.454, 20.01], [1.173, 0.559, 18.055], [2.645, 0.683, 19.48], [7.556, 5.937, 23.67], [9.495, 3.932, 18.764], [5.179, 1.907, 15.512], [2.349, 7.685, 21.713], [0.936, 9.436, 22.193], [8.852, 0.685, 23.298], [5.629, 3.664, 12.626], [3.635, 9.522, 14.485], [3.333, 1.742, 15.948], [2.34, 0.364, 15.193], [3.857, 2.366, 20.018], [3.574, 1.515, 17.758], [4.656, 9.605, 16.104], [3.533, 5.099, 13.401], [3.573, 9.401, 19.063], [4.554, 8.56, 17.671], [4.247, 0.096, 13.161], [8.584, 7.648, 14.891], [0.52, 0.641, 15.062], [0.14, 6.101, 14.321], [3.358, 7.859, 13.955], [6.108, 0.382, 16.065], [4.804, 5.651, 15.718], [3.404, 6.769, 12.504], [7.165, 6.058, 16.177], [1.051, 4.168, 13.409]]}, "structure_after_r2SCAN": {"cell_angstrom": [10.5, 10.5, 29.0], "elements": "Si O O O O O O O O O Si O Si O O Si Si Si O O O O Si O O O O O Si O O Si O O O Si Si O O O O O O O O Si O Si O O Si Si Si O Si Si Si Si O O Si O O Si O O O Si O O Si O O O Hf Hf Hf O O Hf Hf O O O O Hf O O O Hf O O Hf O O O Hf O O Hf Hf Hf O Hf O O O O Hf O Hf O O O Hf Hf O O O O Hf O Hf O Hf O O O O Hf O O O O O O O Hf O O O O Hf Hf O Ga Ga O O O O O O Ga O O Ga Pr O Ga O Ga Pr O", "tags": "10111111100010110000100100100100111111000100100010111111100011001100011121121111111122221112121212122121122122222111212221212212122211211121122211111111111111111111", "positions_angstrom": [[6.804, 4.262, 11.514], [1.604, 3.578, 8.688], [8.927, 1.554, 9.823], [0.889, 2.254, 10.71], [7.386, 5.689, 12.089], [8.108, 9.608, 9.778], [7.231, 0.598, 11.708], [4.247, 6.299, 10.902], [5.555, 9.394, 10.566], [5.848, 6.997, 9.051], [1.526, 3.075, 7.155], [8.261, 9.441, 5.424], [8.433, 1.662, 11.382], [1.726, 1.472, 7.09], [9.767, 6.816, 11.926], [9.222, 8.826, 15.076], [8.939, 3.014, 6.07], [4.393, 4.19, 7.097], [9.164, 0.213, 7.547], [5.529, 4.785, 6.039], [3.718, 0.769, 10.688], [5.599, 0.946, 6.252], [9.341, 0.075, 5.929], [10.442, 9.403, 14.134], [7.541, 5.536, 7.608], [2.897, 3.779, 6.492], [3.498, 2.265, 13.006], [0.413, 10.182, 5.668], [8.28, 0.438, 8.867], [3.611, 3.113, 15.588], [4.138, 5.215, 8.33], [7.196, 8.347, 6.056], [0.436, 5.002, 10.456], [7.532, 8.325, 11.916], [0.643, 10.146, 10.34], [0.598, 0.856, 11.404], [1.451, 9.019, 9.481], [6.132, 4.586, 10.062], [1.435, 9.415, 7.908], [3.192, 10.084, 6.019], [8.231, 4.339, 5.367], [9.716, 1.085, 12.22], [5.116, 2.912, 7.793], [6.744, 0.899, 8.582], [8.337, 6.77, 9.842], [7.1, 5.345, 6.049], [7.702, 2.66, 7.094], [7.386, 6.855, 8.552], [2.985, 8.914, 9.996], [7.171, 6.848, 5.368], [1.396, 3.708, 10.253], [5.01, 5.723, 9.636], [3.42, 0.804, 12.296], [8.055, 3.21, 11.527], [4.236, 9.937, 9.839], [8.211, 6.922, 11.455], [7.073, 9.612, 11.037], [1.708, 10.411, 6.651], [7.702, 8.119, 7.586], [9.097, 1.572, 5.278], [2.668, 3.691, 12.762], [1.705, 6.624, 12.168], [4.488, 10.1, 8.248], [6.295, 1.896, 7.391], [0.777, 7.577, 9.783], [1.75, 0.509, 12.561], [5.653, 8.899, 6.074], [4.717, 10.113, 6.639], [10.487, 3.394, 6.581], [2.734, 3.926, 11.133], [0.604, 6.52, 10.999], [7.909, 9.773, 15.025], [5.292, 5.511, 23.533], [2.019, 5.423, 19.811], [5.466, 3.485, 14.381], [6.73, 9.014, 22.006], [0.579, 1.94, 17.734], [6.815, 0.507, 17.716], [9.869, 8.926, 16.577], [7.974, 0.101, 19.365], [2.69, 7.335, 19.32], [9.698, 0.663, 18.518], [1.802, 5.77, 16.105], [6.92, 5.526, 19.955], [2.85, 5.513, 23.482], [1.48, 2.013, 22.001], [10.542, 9.013, 23.532], [5.616, 0.264, 21.715], [4.451, 3.965, 18.179], [5.685, 2.263, 18.292], [9.17, 8.821, 19.38], [10.865, 7.263, 21.718], [3.569, 4.916, 16.509], [5.617, 7.262, 21.719], [3.866, 6.67, 17.785], [10.866, 3.764, 21.717], [10.753, 9.22, 18.251], [2.85, 2.014, 23.474], [9.844, 4.924, 16.106], [9.396, 3.762, 23.11], [6.733, 2.013, 22.011], [8.205, 4.021, 19.319], [10.542, 5.513, 23.532], [7.768, 7.293, 19.342], [1.035, 7.296, 18.199], [5.616, 3.762, 21.718], [2.892, 0.261, 21.519], [7.101, 3.672, 17.764], [1.481, 5.514, 22.006], [2.85, 9.017, 23.479], [4.144, 3.761, 23.107], [8.101, 2.016, 23.488], [8.144, 3.759, 21.526], [6.76, 9.049, 19.92], [2.974, 3.556, 19.462], [10.914, 5.284, 17.647], [8.144, 0.268, 21.526], [1.726, 1.957, 19.76], [8.143, 7.263, 21.525], [5.291, 9.012, 23.53], [4.144, 0.261, 23.104], [9.057, 5.887, 18.568], [6.73, 5.512, 22.008], [7.298, 3.798, 14.72], [4.145, 7.261, 23.108], [8.101, 9.016, 23.479], [6.715, 7.425, 17.647], [2.894, 3.765, 21.52], [1.72, 9.101, 19.907], [9.395, 7.262, 23.109], [10.544, 2.012, 23.53], [10.865, 0.262, 21.714], [0.502, 1.577, 15.818], [1.869, 3.69, 17.708], [5.291, 2.01, 23.533], [7.154, 2.051, 19.824], [1.679, 0.171, 17.88], [3.142, 0.268, 19.306], [8.101, 5.514, 23.481], [9.993, 3.505, 18.593], [5.578, 1.471, 15.313], [2.893, 7.263, 21.524], [1.481, 9.013, 22.005], [9.396, 0.262, 23.109], [5.693, 3.627, 12.437], [3.966, 9.171, 14.432], [3.744, 1.315, 15.833], [2.715, -0.052, 15.14], [4.374, 1.971, 19.858], [4.082, 1.091, 17.617], [5.122, 9.202, 15.951], [3.588, 4.832, 13.47], [4.061, 8.969, 18.876], [5.034, 8.127, 17.492], [4.364, -0.247, 13.021], [8.946, 7.255, 14.768], [0.951, 0.316, 14.601], [0.45, 5.798, 14.217], [3.631, 7.512, 13.986], [6.551, -0.003, 15.908], [5.248, 5.222, 15.55], [3.532, 6.464, 12.528], [7.589, 5.586, 16.026], [1.182, 3.784, 13.318]]}, "notes_on_the_results": {"known_limit": "Where our DFT code holds a lanthanide's 4f shell in the core, it uses pslibrary's PAW files with an added f projector. That projector was set by agreement with VASP, so a repeat in VASP isn't wholly independent. "}, "run_times": ["melt and quench of 2 cells with the learned potential PET-MAD, 64 runs (164 atoms): 2,189 to 5,315 s each on 4 vCPUs (AMD EPYC, Intel Xeon).", "r²SCAN relaxation in our DFT code, 127 runs (164 atoms): 112 to 1,288 s each on 16 vCPUs (AMD EPYC, Intel Xeon).", "HSE06 single point in our DFT code, 4 runs (164 atoms): 423 to 804 s each on 16 vCPUs (AMD EPYC, Intel Xeon).", "r²SCAN relaxation in our DFT code (164 atoms): 599 s on 16 vCPUs (AMD EPYC)."]}